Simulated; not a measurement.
{"formula": "NiCu2Zn", "space_group": "P4/mmm", "property": "phonon-limited electrical resistivity", "method": {"name": "Harmonic phonons and their coupling to the electrons by linear response in r²SCAN, without spin–orbit coupling, and then the Boltzmann equation, whose result our own script scales to the converged plasma energy", "program": "dft", "known_error": "In our tests it gave 0.35 to 1.6 times the measured resistivities of 37 compounds, and typically 0.85 times."}, "notes": ["The mesh of phonons stands for a supercell 12 Å wide. The electrons' smearing of 0.4 eV, with which the phonons were calculated, can hide a weak charge-density wave. For the sums over the Fermi surface, the phonons and their coupling were interpolated onto a much denser mesh.", "The resistivity that is given without an axis is the inverse of the conductivity's mean over directions, the mean free path is a mean too, and the plasma energy a root mean square.", "In our tests on 20 superconductors, λ in r²SCAN was typically 1.5 times the value inferred from experiment."], "structure": {"cell": {"a": 3.543, "c": 3.665}, "sites": [["Ni", "1a", 0, 0, 0], ["Cu", "2e", 0, 0.5, 0.5], ["Zn", "1c", 0.5, 0.5, 0]], "relaxed_in": "r²SCAN", "starting_structure": "a measured one from the Crystallography Open Database"}, "values": {"resistivity_300K_microohm_cm": 4.0, "resistivity_by_axis_300K_microohm_cm": {"a": 3.3, "c": 7.3}, "resistivity_rise_300K_percent_per_K": 0.36, "resistivity_77K_microohm_cm": 0.59, "resistivity_of_8nm_wire_along_best_of_three_axes_300K_microohm_cm": 16, "current_weighted_mean_free_path_300K_nm": 30, "drude_lifetime_300K_fs": 34, "electronic_thermal_conductivity_by_wiedemann_franz_300K_W_per_m_K": 180, "plasma_energy_eV": 6.0, "plasma_energy_by_axis_eV": {"a": 6.6, "c": 4.5}, "root_mean_square_fermi_speed_1e6_m_per_s": 0.81, "states_of_both_spins_at_fermi_level_per_eV_per_atom": 0.24, "electron_phonon_coupling_lambda": 0.12, "transport_electron_phonon_coupling": 0.13, "phonon_energy_below_which_half_of_the_transport_coupling_lies_meV": 18, "phonon_energy_below_which_half_of_the_resistivity_at_77K_lies_meV": 16}, "ground_state": {"method": "r²SCAN", "program": "dft", "energy_above_hull_meV_per_atom": 6, "magnetic_order": "none"}, "notes_on_the_results": {"notes": ["In μΩ cm, the resistivity is 1207 times the transport coupling, λ_tr, over the square of the plasma energy in eV, times 0.95 for how fully 300 K excites the phonons, and times 0.94 for the rest: the current favours the states that scatter least, and the bands change within kT of the Fermi level. The rise with temperature and the value at 77 K are by Ziman's formula, which at 77 K lay 10 to 80% above the full Boltzmann equation in our tests.", "The wire is a square one along a, the best of three directions at right angles, whose walls scatter every electron diffusely. Wires in other directions may differ: in our two tests on cubic metals, they gave up to 7% more in NiAl, and about twice as much in ReO₃.", "The mean free path isn't scaled to the converged plasma energy, and its convergence with the mesh for the Fermi surface wasn't checked. With an eighth of the points on the mesh for the Fermi surface, the resistivity comes out 3% lower, and changes by up to 5% along single directions, and the wire's differs by under 1%. The full mesh's density of states is within 3% of the converged one. The phonons' own mesh wasn't refined."]}, "run_times": {"this_property": ["r²SCAN single point (4 atoms, 200 k-points): 3 s on 4 vCPUs (Intel Xeon 6975P-C).", "r²SCAN relaxation, 2 runs (4 atoms): 7 s (810 k-points, 4 steps) and 14 s (4,394 k-points, 5 steps) on 4 vCPUs (AMD EPYC).", "r²SCAN DFPT electron–phonon coupling with its ground state, Boltzmann resistivity and Eliashberg equations (4 atoms, 864 k-points, 32-point q-mesh, 10,976-point fine k- and q-mesh): 13 min on 60 vCPUs (Intel Xeon).", "Together these used 13 vCPU-hours."]}}